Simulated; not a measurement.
{"formula": "Ba2Co3F10", "space_group": "C2/m", "property": "effective masses", "method": {"name": "r²SCAN+U without spin–orbit coupling or phonons, as the bare bands' conductivity masses, averaged over each edge's carriers at 300 K", "program": "The DFT code and BoltzTraP2 26.3.1"}, "notes": ["A carrier's mass is the harmonic mean over directions.", "The distance to the next band is the least at one k-point, among the states within 0.1 eV of the edge.", "The moments are held in their order, which a real crystal may have lost at 300 K. Another order, even of nearly the same energy, can halve or double a heavy mass.", "Values are capped at 50 mₑ. A heavier mass is only rough, and the interpolation's noise can make it far too light.", "These masses can depend strongly on the U, and with the same U two codes differed by a quarter in one of our tests. Real carriers in such a crystal may hop as small polarons, which are left out.", "The remaining notes are on the crystal's structure and ground state.", "In our tests on five chlorides and bromides, the gap in r²SCAN with a U was up to 1.5 eV too narrow. We have tested no fluoride, whose gap may be several eV too narrow.", "r²SCAN+U can choose the wrong magnetic order, or give one to a crystal that really has none."], "caution": "Some of these results are doubtful; see the notes after them.", "structure": {"cell": {"a": 18.703, "b": 6.064, "c": 7.803, "beta": 111.41}, "sites": [["Ba", "4i", 0.1144, 0, 0.7189], ["Ba", "4i", 0.2197, 0, 0.3142], ["Co", "4g", 0, 0.2437, 0], ["Co", "4i", 0.3232, 0, 0.978], ["Co", "4i", 0.4248, 0, 0.5428], ["F", "4e", 0.25, 0.25, 0], ["F", "4h", 0, 0.2728, 0.5], ["F", "4i", 0.0148, 0, 0.1867], ["F", "4i", 0.2615, 0, 0.7117], ["F", "4i", 0.3637, 0, 0.2559], ["F", "4i", 0.483, 0, 0.818], ["F", "8j", 0.1127, 0.2353, 0.0302], ["F", "8j", 0.1496, 0.2581, 0.4728]], "relaxed_in": "r²SCAN+U (U = 2.3 eV on Co)", "starting_structure": "a calculated one from the Alexandria database"}, "values": {"electron_mass_mₑ": "over 50", "electron_masses_by_direction_mₑ": {"at 24° from [101]": "over 50", "along b": "over 50", "at 23° from [10−1]": "over 50"}, "electron_density_of_states_mass_mₑ": 26, "effective_density_of_conduction_states_at_300_K_per_cm3": 3.4e+21, "distance_to_the_next_conduction_band_of_its_spin_eV": 0.01, "hole_mass_mₑ": "over 50", "hole_masses_by_direction_mₑ": {"along b": 22, "across that direction": "over 50"}, "hole_density_of_states_mass_mₑ": 14, "effective_density_of_valence_states_at_300_K_per_cm3": 1.4e+21, "distance_to_the_next_valence_band_of_its_spin_eV": 0.07}, "ground_state": {"method": "r²SCAN+U", "program": "dft", "energy_above_hull_meV_per_atom": 0, "magnetic_order": "antiferromagnetic"}, "notes_on_the_results": {"notes": ["Electrons: 220 mₑ at 24° from [101], 320 along b and over 100000 at 23° from [10−1], with a harmonic mean of 390. Their density-of-states mass, with all bands and valleys, is 26.4 mₑ. At the edge's own wavevector, the next band of its spin lies 0.03 eV higher. Among the states within 0.1 eV of the edge, that vertical distance falls to about 0.01 eV.", "Holes: 21.9 mₑ along b and over 2000 across that direction, with a harmonic mean of 65. Their density-of-states mass, with all bands and valleys, is 14.3 mₑ. At the edge's own wavevector, the next band of its spin lies 0.09 eV lower. Among the states within 0.1 eV of the edge, that vertical distance falls to about 0.07 eV.", "The magnetic cell is twice as large as the crystal's primitive cell. That folds the bands, so the next band can be the same one, brought from another wavevector."], "on_the_method": {"known_error": "We have no test on magnets or on bands as narrow as its electrons' and holes', whose masses depend strongly on the functional and the U, and whose real carriers often hop as small polarons."}}, "run_times": {"this_property": ["r²SCAN+U single point with band energies, 6 runs (60 atoms, 48 k-points, spin-polarised): from 85 s (bands at 25 k-points) to 5.5 min (bands at 160 k-points) on 16 vCPUs (AMD EPYC), summing to 23 min.", "BoltzTraP2, band interpolation and Boltzmann transport (60 atoms, 36 bands, 25 irreducible k-points): 7 s on 4 vCPUs (AMD EPYC).", "Together these used 6.1 vCPU-hours."]}}